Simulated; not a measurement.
{"formula": "Rb4Ba2SnSb4", "space_group": "Cc", "property": "electric field gradients and quadrupole couplings", "method": {"name": "r²SCAN+rVV10", "program": "dft", "known_error": "In our tests on 74 crystals, 83 quadrupole couplings of various elements lay typically 10% from the measured ones, and within 25% four times in five, though small ones can be far off."}, "notes": ["The gradients are for atoms at rest. Vzz is the tensor's principal value of largest size. A coupling is the size of eQVzz/h, for the isotope's tabulated quadrupole moment Q (Stone, IAEA, INDC(NDS)-0833, 2021). A site's number counts its element's sites in the structure's order.", "Spin–orbit coupling is left out, which can move the gradients at and beside Sn and Sb. In our tests it moved some heavy elements' by next to nothing, and Bi's in Bi₂Se₃ by over half.", "The remaining notes are on the crystal's structure and ground state.", "Without spin–orbit coupling, a narrow gap in r²SCAN+rVV10 of a compound of Sb, Te, Hg or Tl can be too wide as well as too narrow.", "With spin–orbit coupling a gap in r²SCAN+rVV10 is usually too narrow, so it needn't be nearer the real one than the gap without."], "caution": "Some of these results are doubtful; see the notes after them.", "structure": {"cell": {"a": 11.487, "b": 19.724, "c": 8.353, "beta": 93.24}, "sites": [["Rb", "4a", 0, 0.0725, 0], ["Rb", "4a", 0.0188, 0.2612, 0.8357], ["Rb", "4a", 0.084, 0.4264, 0.5643], ["Rb", "4a", 0.2939, 0.3508, 0.0381], ["Ba", "4a", 0.0841, 0.2372, 0.331], ["Ba", "4a", 0.2995, 0.0195, 0.3416], ["Sn", "4a", 0.2956, 0.1651, 0.7186], ["Sb", "4a", 0.0957, 0.0947, 0.5852], ["Sb", "4a", 0.2896, 0.1584, 0.0616], ["Sb", "4a", 0.3016, 0.3008, 0.6128], ["Sb", "4a", 0.5012, 0.096, 0.6329]], "relaxed_in": "r²SCAN+rVV10", "starting_structure": "a guess, made by putting other elements into another crystal's structure, and relaxing or resizing it with learned potentials"}, "values": {"sites": {"Rb1": {"Vzz_1e21_V_per_m2": 3.61, "asymmetry": 0.95, "isotope": "87Rb", "quadrupole_coupling_size_MHz": 11.7, "highest_NQR_line_MHz": 6.65}, "Rb2": {"Vzz_1e21_V_per_m2": -3.39, "asymmetry": 0.42, "isotope": "87Rb", "quadrupole_coupling_size_MHz": 10.9, "highest_NQR_line_MHz": 5.63}, "Rb3": {"Vzz_1e21_V_per_m2": -4.52, "asymmetry": 0.84, "isotope": "87Rb", "quadrupole_coupling_size_MHz": 14.6, "highest_NQR_line_MHz": 8.1}, "Rb4": {"Vzz_1e21_V_per_m2": 3.4, "asymmetry": 0.9, "isotope": "87Rb", "quadrupole_coupling_size_MHz": 11.0, "highest_NQR_line_MHz": 6.19}, "Ba1": {"Vzz_1e21_V_per_m2": 8.84, "asymmetry": 0.4, "isotope": "137Ba", "quadrupole_coupling_size_MHz": 50.4, "highest_NQR_line_MHz": 25.9}, "Ba2": {"Vzz_1e21_V_per_m2": -4.71, "asymmetry": 0.69, "isotope": "137Ba", "quadrupole_coupling_size_MHz": 26.9, "highest_NQR_line_MHz": 14.5}, "Sn": {"Vzz_1e21_V_per_m2": -3.05, "asymmetry": 0.87}, "Sb1": {"Vzz_1e21_V_per_m2": 34.0, "asymmetry": 0.05, "Vzz_axis": "towards a neighbouring Sn", "isotope": "121Sb", "quadrupole_coupling_size_MHz": 446, "highest_NQR_line_MHz": 134}, "Sb2": {"Vzz_1e21_V_per_m2": 30.3, "asymmetry": 0.09, "Vzz_axis": "along c (towards a neighbouring Sn)", "isotope": "121Sb", "quadrupole_coupling_size_MHz": 398, "highest_NQR_line_MHz": 119}, "Sb3": {"Vzz_1e21_V_per_m2": 36.0, "asymmetry": 0.12, "Vzz_axis": "towards a neighbouring Sn", "isotope": "121Sb", "quadrupole_coupling_size_MHz": 472, "highest_NQR_line_MHz": 141}, "Sb4": {"Vzz_1e21_V_per_m2": 33.3, "asymmetry": 0.04, "Vzz_axis": "towards a neighbouring Sn", "isotope": "121Sb", "quadrupole_coupling_size_MHz": 437, "highest_NQR_line_MHz": 131}}}, "ground_state": {"method": "r²SCAN+rVV10", "program": "dft", "energy_above_hull_meV_per_atom": 0, "magnetic_order": "none"}, "notes_on_the_results": {"notes": ["By Löwdin's projections, Sb1's p orbital along the axis of Vzz holds 1.10 electrons, and the two across it 1.52 each on average; Sb3's p orbital along the axis of Vzz holds 1.09 electrons, and the two across it 1.58 each on average; Sb4's p orbital along the axis of Vzz holds 1.10 electrons, and the two across it 1.54 each on average. These counts move charge from anions to cations, so they compare only between sites with like neighbours, and to about 0.03 electron. In our tests such counts followed large changes of a gradient, but not always those of about 10%.", "Where the asymmetry is near 1, Vzz's sign and axis say little."]}, "run_times": {"this_property": ["r²SCAN+rVV10 single point with electric field gradients (22 atoms, 48 k-points): 66 s on 16 vCPUs (Intel Xeon).", "r²SCAN+rVV10 single point (22 atoms, 48 k-points): 32 s on 16 vCPUs (AMD EPYC).", "Together these used 26 vCPU-minutes."]}}